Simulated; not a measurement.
{"formula": "SrRh6Ge4", "space_group": "P-6m2", "property": "optical response and colour of a metal", "method": {"name": "r²SCAN", "program": "dft", "known_error": "In our tests on 21 metals, its reflectance near 633 nm missed the measured one by 4 percentage points in the median, but by 19 to 28 in copper, TiN and AuAl₂, and in an earlier test by 38 in VN."}, "notes": ["The spectrum is that of independent particles, without local fields or spin–orbit coupling. The free electrons' damping isn't calculated, but taken as 0.1 eV. The transitions between bands are smeared by 0.1 eV, and their lifetimes, which would smooth peaks and dips, are left out.", "A reflectance is a flat surface's at normal incidence, and the colour is that of its mirror reflection in daylight. They and ε are means over polarisations. The film is free-standing and has that mean ε, and the sunlight is AM1.5G. The sphere is far smaller than the wavelength, and a value for a range is a mean over photon energy.", "The lowest plasmon is taken as the first energy at which ε₁ rises through zero with an ε₂ under 2, or under 5 if that zero is sharp. The strongest peak of energy loss can lie far higher. Over 8 eV ε₁ often grazes zero, so the plasmon can be many eV wide, and another zero could have counted. Its energy hasn't been tested against measurement."], "values": {"unscreened_plasma_energy_of_free_electrons_eV": 3.17, "least_unscreened_plasma_energy_over_polarisations_eV": 3.07, "polarisation_of_plasmon_and_onset": "none, as they are those of the mean ε", "lowest_plasmon_eV": 16.74, "interband_onset_eV": null, "reflectance_percent": {"450 nm": 50, "550 nm": 53, "633 nm": 56, "650 nm": 55}, "permittivity_at_633_nm": {"ε1": 1.2, "ε2": 23}, "interband_ε2": {"0.5 eV": 36, "0.75 eV": 45, "1 eV": 38, "1.25 eV": 28, "1.5 eV": 27, "2 eV": 23, "3 eV": 14, "5 eV": 7.8}, "colour_CIELAB": {"L*": 78, "a*": 2, "b*": 4, "C*": 4}, "sunlight_absorbed_by_an_opaque_piece_percent": 44, "daylight_through_a_10_nm_film_percent": 24, "width_of_hyperbolic_range_eV": 0.0, "absorption_of_a_small_sphere_in_water_um2_per_um3": {"400 to 700 nm": 15, "700 to 1350 nm": 4.6}, "mean_interband_ε2_from_800_to_2500_nm": 36}, "structure": {"cell": {"a": 7.186, "c": 3.867}, "sites": [["Sr", "1a", 0, 0, 0], ["Rh", "3j", 0.5335, 0.4665, 0], ["Rh", "3k", 0.2022, 0.7978, 0.5], ["Ge", "1c", "1/3", "2/3", 0], ["Ge", "3k", 0.8004, 0.1996, 0.5]], "relaxed_in": "r²SCAN", "starting_structure": "a calculated one from the Open Quantum Materials Database"}, "ground_state": {"method": "r²SCAN", "program": "dft", "energy_above_hull_meV_per_atom": 0, "magnetic_order": "none"}, "notes_on_the_results": {"notes": ["The free electrons' plasma energy is 3.17 eV (3.1 across c and 3.4 along c). The mean ε₁ first rises through zero at 0.47 eV, but with an ε₂ of 45 that is too damped to count as a plasmon. The lowest zero that is sharp, or has little loss, is the plasmon at 16.74 eV.", "Up to 8 eV, the mean ε₂ of the transitions between bands has a local peak of 45 at 0.8 eV. It is already over 1 at 0.3 eV, the lowest energy that is looked at, so no onset is given. A clear window, in which it stays under 1 just above the plasmon, is looked for only where the plasmon lies under 5 eV.", "At 633 nm, by axis, ε is −1.9 + 23i across c and 7.5 + 24i along c. Depending on the polarisation, it reflects 57% across c and 53% along c, a contrast of 5 points by the unrounded values.", "The absorption of a small sphere of it in water has no strong, clear peak between 0.5 and 5 eV, but rises to 58 μm² per μm³ by 5 eV. The sphere's plasmon needs ε₁ near −3.5 and a small ε₂.", "From 4.47 eV to 6.23 eV, ε₁ is negative for one polarisation and positive for another, and that is the widest of several such stretches. But to count as hyperbolic it has to be larger in size than ε₂ in both, and no such range is 0.05 eV wide. Within that stretch it comes nearest at 4.72 eV, where ε is 1.0 + 7.5i across c and −1.5 + 9.9i along c."]}, "run_times": {"this_property": ["r²SCAN single point with independent-particle optics (11 atoms, 396 k-points, 174 bands, k·p interpolation between the k-points): 2.7 min on 4 vCPUs (AMD EPYC)."]}}